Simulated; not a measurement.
{"formula": "Ge2SiAs3", "space_group": "C2/m", "property": "point defect", "of": {"defect": "interstitial H"}, "method": {"name": "HSE06 supercell at one k-point, with the atoms held where r²SCAN+rVV10 left them after a search in PBEsol, and corrected for its size", "program": "VASP 6.6.1, with our DFT code for the band gap and the permittivities, our DFT code for the step to the valence-band top, and pydefect 0.10.1 for the correction", "known_error": "Hydrogen's levels were 0.09 eV from measured ones on average in eight semiconductors. Any check of this hybrid's levels against measurement, here or in the notes, used r²SCAN's step from the supercell's highest filled level to the valence-band top. None was repeated with the hybrid's own step, which is used here. That step is calculated in our DFT code, and is taken to be the same in VASP."}, "notes": ["Charges from +1 to −1 were calculated, in a supercell of 48 atoms whose images lie 9.8 Å apart. There, at one mean-value k-point, away from Γ, VASP relaxed 15 defect structures with PBEsol, and then, with r²SCAN+rVV10, the best at each charge that the defect held. A relaxation stops, often at its first step in the second functional, once it is predicted to gain under 4 meV more in the first or 8 meV in the second, and that gain is counted. One that runs out of steps may have up to 50 meV left. The size correction (after Kumagai and Oba) uses a static permittivity of 10.0 to 13.4 by axis.", "Only its likeliest places were calculated, so a lower one may have been missed. Only the nearest neighbours are listed, so longer bonds may be left out."], "caution": "The crystal's structure or ground state is in some doubt; see the notes after the results.", "structure": {"cell": {"a": 16.115, "b": 3.741, "c": 9.607, "beta": 104.11}, "sites": [["Ge", "4i", 0.0685, 0, 0.0895], ["Ge", "4i", 0.2598, 0, 0.7049], ["Si", "4i", 0.371, 0, 0.5799], ["As", "4i", 0.0385, 0, 0.3313], ["As", "4i", 0.3406, 0, 0.3256], ["As", "4i", 0.3428, 0, 0.9547]], "relaxed_in": "r²SCAN+rVV10", "starting_structure": "a calculated one, made by putting other elements into a structure from the Materials Project or the Crystallography Open Database and relaxing it with the learned potential PET-OMat"}, "values": {"host_band_gap_eV": 1.1, "stable_charges": [1, -1], "transition_levels": [{"charges": "+1/-1", "above_valence_band_eV": 0.67, "below_conduction_band_eV": 0.43}]}, "ground_state": {"method": "r²SCAN+rVV10", "program": "our DFT code", "energy_above_hull_meV_per_atom": 4, "magnetic_order": "none"}, "notes_on_the_results": {"notes": ["VASP then ran HSE06 on three of the defect's structures and on the perfect cell, with the atoms held. Those are the states that were stable in r²SCAN or might become so, and the hybrid hasn't tested any other charge. The valence-band top is the perfect cell's highest level, moved by HSE06's own step from its k-point to the true top, and the gap of 1.1 eV is HSE06's by our DFT code. The step from the perfect cell's highest filled level to the valence-band top is 0.62 eV, by two HSE06 runs in our DFT code on r²SCAN+rVV10's structures: the perfect supercell at its one k-point, and the crystal's own cell on a k-mesh. Having only one k-point shifts that level, usually downwards through the exact exchange, and counting the step from it cancels that error.", "As the Fermi level rises through the gap, the defect's charge goes from +1 to −1. (+1/−1) lies 0.67 eV above the valence-band top and 0.43 eV below the conduction-band bottom. It takes more than one electron at once (negative U), and there the charge 0 lies 0.40 eV higher by a hydrogen-like estimate.", "Counting from the valence-band top, the study from r²SCAN+rVV10's energies, in the same gap, has (+1/−1) at 0.56 eV.", "At a charge of +1, it has 1 As at 1.53 Å. At a charge of −1, it has 1 Si at 1.61 Å.", "The remaining notes are on the crystal's structure and ground state.", "At its size, the gap in r²SCAN+rVV10 is typically 20 to 40% too narrow, by our tests, and can be under half the real one."]}, "run_times": {"this_property": ["Our DFT code, r²SCAN single point, 2 runs (12 atoms): 9 s (36 k-points) and 20 s (144 k-points) on 4 vCPUs (AMD EPYC).", "Our DFT code, r²SCAN single point with band energies (12 atoms, 96 k-points, bands at 140 k-points): 13 s on 16 vCPUs (AMD EPYC).", "Our DFT code, r²SCAN single point with band energies, 2 runs (12 atoms, 96 k-points): 17 s (bands at 14 k-points) and 18 s (bands at 15 k-points) on 4 vCPUs (AMD EPYC).", "Our DFT code, HSE06 single point with band energies (12 atoms, 60 k-points, bands at 6 k-points): 4.5 min on 16 vCPUs (Intel Xeon).", "Our DFT code, r²SCAN single point with band energies (12 atoms, 81 k-points, bands at 4 k-points): 16 s on 4 vCPUs (Intel Xeon).", "Our DFT code, r²SCAN DFPT Γ-point phonons, permittivity and Born charges with their ground state (12 atoms, 96 k-points, 432-point k-mesh for the density and further k-points of its own for the field's response): 5.2 min on 16 vCPUs (Intel Xeon).", "pydefect, finite-size charge corrections, 17 runs: 1 to 3 s each on 4 vCPUs, summing to 39 s.", "Our DFT code, HSE06 single point of the perfect supercell for the step to the valence-band top (48 atoms, 1 k-point): 13 s on 16 vCPUs (Intel Xeon).", "Our DFT code, HSE06 single point with band edges for the step to the valence-band top (12 atoms, 84 k-points): 20 s on 16 vCPUs (Intel Xeon).", "Its runs, timed or not, include those on the perfect crystal, and the semilocal search for the defect's structures."]}}